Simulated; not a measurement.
{"formula": "GaAs", "crystal": "GaAs", "space_group": "F-43m", "property": "how much a point defect lowers the lattice thermal conductivity", "of": {"defect": "Bi on Ga's site", "site": "4a (0, 0, 0)", "charge": 0, "unpaired_electrons": 0, "guest's_distance_from_that_site_in_r²SCAN_Å": 0.0, "masses_amu": {"Bi": 209.0, "Ga": 69.7}, "1e20_per_cm3_as_percent_of_the_atoms": 0.23}, "series": ["Defects on Ga's site in GaAs, at a charge of 0, as scatterers of heat", "Bi on Ga's site in GaAs, at each charge, as a scatterer of heat", "Bi on Ga's site in different crystals, at a charge of 0, as a scatterer of heat"], "method": {"programs": "VASP 6.6.1 for the forces, phono3py 4.13 for three-phonon scattering and the Boltzmann equation, FourPhonon 1.3 for four-phonon scattering, and our own scripts for the sum over the three lowest branches, isotope scattering (by Tamura's formula), relaxations, force constants and T-matrix", "steps": ["The defect's spin and starting structure were taken from a separate search of ours in VASP, among several structures.", "It was relaxed in r²SCAN in supercells of 64 and 216 sites, and from r²SCAN's structure in HSE06 and in PBEsol in 64, each at that method's own lattice constants. Since one k-point can distort a defect in the small supercell, r²SCAN relaxed it there with 4 symmetric ones, and the force that one alone then leaves was taken out of the other two methods' relaxations. Its distances and stretching constants are given for the large supercell in r²SCAN, and for the small one in the other two.", "In each of those, force constants were calculated for the guest and its first neighbours, and for any far-moved or spin-bearing atoms and their neighbours, by moves of ±0.02 Å, with symmetry used for equivalent atoms. In r²SCAN's small supercell that was done for the nearest 17 atoms, out to about the second neighbours, and every method takes the outer ones' part from there. HSE06 and PBEsol take the change from the small supercell to the large one from r²SCAN. Further out, to about 11 Å, the change in the force constants comes from the defect's strain and the pure crystal's third-order constants.", "Each phonon's rate of scattering is the T-matrix's, which holds to all orders for one defect in an endless crystal (after Mingo and others, 2010). It's averaged over the defect's orientations, multiplied by the concentration, and added to the phonon's other rates. A rate that is given for a frequency is a weighted mean over the phonons within about 12% of it, each scaled to it as the fourth power (or within about 20% and as the square, for the pure crystal's). So near a sharp resonance it can be far from the rate at that very frequency. Mass and bonds interfere, so their separate parts don't add up to the whole. A resonance here is a frequency at which one scattering channel's phase shift rises through an odd multiple of π/2, where that channel scatters as strongly as it can. It may be sharp or very broad, and is counted only if the shift goes on by at least 0.1π before it falls back. The shifts are found with the crystal's spectrum smoothed over about 0.2% of its highest frequency, so a resonance that needs a sharper feature of that spectrum, such as a flat band's edge, isn't counted. In 200 tests on coarser grids of frequencies and wavevectors, 96% gave the same result within 3%. In the others the lowest resonance moved by up to 60%, or was found on only one grid.", "The pure crystal was relaxed in each method, at 0 K and with no thermal expansion. HSE06's was relaxed in r²SCAN with the hybrid's change in the forces and stress added, as found in a supercell of 64 atoms.", "Its harmonic force constants come from moving each atom by ±0.02 Å, in r²SCAN in a supercell of 216 atoms. HSE06's and PBEsol's are those, plus the method's own difference from r²SCAN in 64 atoms. Each supercell has one k-point, away from Γ, and a cutoff of 420 eV. The host's Ga has its d shell in the PAW core. The dipoles' long-range part has VASP's Born charges in PBEsol, and the electronic permittivity in r²SCAN from our DFT code. It's multiplied by 1.01 in HSE06 and 0.88 in PBEsol, as fitted to their distant force constants.", "Its third- and fourth-order constants were fitted to the forces in small, randomly shaken supercells, in r²SCAN and in PBEsol. HSE06 has no fit of its own. It takes r²SCAN's, with the third order multiplied by 1.03, the ratio of the two methods' cubic forces in one shaken supercell.", "The conductivity is the lattice's alone, with three-phonon, four-phonon and natural isotope scattering, and is a mean over directions unless one is named. Relaxation times were summed over a mesh of 29,791 wavevectors, except in the three lowest branches, which our own script summed over 6,000 distinct ones that crowd towards Γ. There the three- and four-phonon rates are interpolated, with the three-phonon ones near Γ calculated on meshes two and four times as fine. For longer waves than were calculated, both are taken to fall as the square of the frequency. What the full solution of the Boltzmann equation adds to the relaxation times' result was taken from a mesh of 9,261 wavevectors, and the tunnelling between branches was added."], "known_error": "This method missed our pass mark against measurements at 300 K. For 11 impurities that give few free carriers, r²SCAN's added thermal resistivity is typically off by a factor of 1.6, either way, where the mark was 1.5. The worst three are off by 2.5 to 3, and the conductivity itself typically by 22%. Of 21 pairs of their samples that differ clearly, 15 are in the right order. A twelfth impurity gave no result. The change in the force constants is cut off beyond the nearest atoms, in every method alike. Against r²SCAN's own forces for a frozen sound wave, on ten dopants, that put the bonds' part of the scattering off by about 10% in the middle of the acoustic band, and by a typical factor of 1.5 (2.7 at worst) at the lowest frequencies tested, either way. Against published calculations of 12 defects, r²SCAN's added resistivity is within 40% for nine. For three shallow dopants it's about two to four times smaller than theirs, which we haven't explained."}, "results": {"r²SCAN": {"mean_conductivity_at_300_K_W_per_m_K": {"pure": 43.2, "1e17 per cm³": 42.9, "1e18 per cm³": 41.0, "1e19 per cm³": 33.7, "1e20 per cm³": 19.5, "1e21 per cm³": 7.51}, "defects_per_cm3_that_lower_it_by": {"a tenth": 2.7e+18, "half": 7.3e+19}, "with_1e20_defects_per_cm3": {"fall_at_300_K_percent": 55, "added_thermal_resistivity_at_300_K_m_K_per_kW": 28, "conductivity_at_300_K_with_part_of_the_scattering_W_per_m_K": {"the change of mass alone": 25.6, "the change of the bonds alone": 22.0}, "other_conductivities_W_per_m_K": {"at 200 K": {"pure": 70.5, "with_defects": 26.2}, "at 400 K": {"pure": 30.7, "with_defects": 15.6}, "at 600 K": {"pure": 19.0, "with_defects": 11.2}, "with boundaries that limit free paths to 20 nm, at 300 K": {"pure": 7.19, "with_defects": 5.39}, "with boundaries that limit free paths to 100 nm, at 300 K": {"pure": 16.6, "with_defects": 9.54}, "with boundaries that limit free paths to 1000 nm, at 300 K": {"pure": 31.2, "with_defects": 13.7}}, "below_which_half_of_the_heat_is_carried_by_relaxation_times_at_300_K": {"frequency_THz": {"pure": 1.8}, "free_path_nm": {"pure": 190}}, "mean_scattering_rates_of_phonons_at_300_K_per_ns": {"0.5 THz": {"by_the_defects": 0.28, "by_their_mass_alone": 0.049, "by_their_bonds_alone": 0.21, "in_the_pure_crystal": 2.2}, "1 THz": {"by_the_defects": 18, "by_their_mass_alone": 1.4, "by_their_bonds_alone": 5.7, "in_the_pure_crystal": 4.8}, "1.5 THz": {"by_the_defects": 81, "by_their_mass_alone": 34, "by_their_bonds_alone": 170, "in_the_pure_crystal": 9.0}, "2 THz": {"by_the_defects": 90, "by_their_mass_alone": 62, "by_their_bonds_alone": 92, "in_the_pure_crystal": 30}, "3 THz": {"by_the_defects": 53, "by_their_mass_alone": 26, "by_their_bonds_alone": 43, "in_the_pure_crystal": 49}, "4 THz": {"by_the_defects": 13, "by_their_mass_alone": 10, "by_their_bonds_alone": 4.6, "in_the_pure_crystal": 85}}}, "lowest_resonance": {"frequency_THz": 1.3}, "the_guest's_neighbours": [{"to": "4 As", "distance_Å": 2.79, "stretching_constant_eV_per_Å2": 5.4}], "Ga's_neighbours_in_the_pure_crystal": [{"to": "4 As", "distance_Å": 2.46, "stretching_constant_eV_per_Å2": 5.9}], "principal_stiffnesses_against_moving_that_atom_alone_eV_per_Å2": {"Bi": [9.5, 9.5, 9.5], "Ga in the pure crystal": [9.6, 9.6, 9.6]}}, "HSE06": {"mean_conductivity_at_300_K_W_per_m_K": {"pure": 46.9, "1e17 per cm³": 46.6, "1e18 per cm³": 44.5, "1e19 per cm³": 36.1, "1e20 per cm³": 20.5, "1e21 per cm³": 7.81}, "defects_per_cm3_that_lower_it_by": {"a tenth": 2.4e+18, "half": 6.6e+19}, "with_1e20_defects_per_cm3": {"fall_at_300_K_percent": 56, "added_thermal_resistivity_at_300_K_m_K_per_kW": 27, "conductivity_at_300_K_with_part_of_the_scattering_W_per_m_K": {"the change of mass alone": 27.3, "the change of the bonds alone": 23.3}, "other_conductivities_W_per_m_K": {"at 200 K": {"pure": 76.5, "with_defects": 27.5}, "at 400 K": {"pure": 33.4, "with_defects": 16.5}, "at 600 K": {"pure": 20.8, "with_defects": 11.9}, "with boundaries that limit free paths to 20 nm, at 300 K": {"pure": 7.42, "with_defects": 5.53}, "with boundaries that limit free paths to 100 nm, at 300 K": {"pure": 17.3, "with_defects": 9.84}, "with boundaries that limit free paths to 1000 nm, at 300 K": {"pure": 33.3, "with_defects": 14.2}}, "below_which_half_of_the_heat_is_carried_by_relaxation_times_at_300_K": {"frequency_THz": {"pure": 1.8}, "free_path_nm": {"pure": 220}}, "mean_scattering_rates_of_phonons_at_300_K_per_ns": {"0.5 THz": {"by_the_defects": 0.27, "by_their_mass_alone": 0.046, "by_their_bonds_alone": 0.2, "in_the_pure_crystal": 1.9}, "1 THz": {"by_the_defects": 16, "by_their_mass_alone": 1.3, "by_their_bonds_alone": 5.4, "in_the_pure_crystal": 4.4}, "1.5 THz": {"by_the_defects": 87, "by_their_mass_alone": 28, "by_their_bonds_alone": 170, "in_the_pure_crystal": 7.9}, "2 THz": {"by_the_defects": 94, "by_their_mass_alone": 69, "by_their_bonds_alone": 96, "in_the_pure_crystal": 27}, "3 THz": {"by_the_defects": 55, "by_their_mass_alone": 26, "by_their_bonds_alone": 45, "in_the_pure_crystal": 50}, "4 THz": {"by_the_defects": 13, "by_their_mass_alone": 8.8, "by_their_bonds_alone": 4.6, "in_the_pure_crystal": 70}}}, "lowest_resonance": {"frequency_THz": 1.3}, "the_guest's_neighbours": [{"to": "4 As", "distance_Å": 2.77, "stretching_constant_eV_per_Å2": 5.8}], "Ga's_neighbours_in_the_pure_crystal": [{"to": "4 As", "distance_Å": 2.45, "stretching_constant_eV_per_Å2": 6.1}], "principal_stiffnesses_against_moving_that_atom_alone_eV_per_Å2": {"Bi": [9.8, 9.8, 9.8], "Ga in the pure crystal": [10.0, 10.0, 10.0]}}, "PBEsol": {"mean_conductivity_at_300_K_W_per_m_K": {"pure": 36.9, "1e17 per cm³": 36.7, "1e18 per cm³": 35.3, "1e19 per cm³": 29.1, "1e20 per cm³": 17.5, "1e21 per cm³": 7.28}, "defects_per_cm3_that_lower_it_by": {"a tenth": 2.9e+18, "half": 8.3e+19}, "with_1e20_defects_per_cm3": {"fall_at_300_K_percent": 53, "added_thermal_resistivity_at_300_K_m_K_per_kW": 30, "conductivity_at_300_K_with_part_of_the_scattering_W_per_m_K": {"the change of mass alone": 22.5, "the change of the bonds alone": 19.8}, "other_conductivities_W_per_m_K": {"at 200 K": {"pure": 61.0, "with_defects": 24.0}, "at 400 K": {"pure": 26.2, "with_defects": 13.8}, "at 600 K": {"pure": 16.1, "with_defects": 9.76}, "with boundaries that limit free paths to 20 nm, at 300 K": {"pure": 6.14, "with_defects": 4.72}, "with boundaries that limit free paths to 100 nm, at 300 K": {"pure": 13.6, "with_defects": 8.18}, "with boundaries that limit free paths to 1000 nm, at 300 K": {"pure": 25.8, "with_defects": 11.8}}, "below_which_half_of_the_heat_is_carried_by_relaxation_times_at_300_K": {"frequency_THz": {"pure": 1.6}, "free_path_nm": {"pure": 250}}, "mean_scattering_rates_of_phonons_at_300_K_per_ns": {"0.5 THz": {"by_the_defects": 0.33, "by_their_mass_alone": 0.062, "by_their_bonds_alone": 0.23, "in_the_pure_crystal": 1.9}, "1 THz": {"by_the_defects": 41, "by_their_mass_alone": 2.1, "by_their_bonds_alone": 7.2, "in_the_pure_crystal": 5.0}, "1.5 THz": {"by_the_defects": 64, "by_their_mass_alone": 72, "by_their_bonds_alone": 150, "in_the_pure_crystal": 11}, "2 THz": {"by_the_defects": 66, "by_their_mass_alone": 39, "by_their_bonds_alone": 65, "in_the_pure_crystal": 44}, "3 THz": {"by_the_defects": 49, "by_their_mass_alone": 24, "by_their_bonds_alone": 42, "in_the_pure_crystal": 70}, "4 THz": {"by_the_defects": 18, "by_their_mass_alone": 16, "by_their_bonds_alone": 5.5, "in_the_pure_crystal": 130}}}, "lowest_resonance": {"frequency_THz": 1.2}, "the_guest's_neighbours": [{"to": "4 As", "distance_Å": 2.77, "stretching_constant_eV_per_Å2": 5.6}], "Ga's_neighbours_in_the_pure_crystal": [{"to": "4 As", "distance_Å": 2.46, "stretching_constant_eV_per_Å2": 5.9}], "principal_stiffnesses_against_moving_that_atom_alone_eV_per_Å2": {"Bi": [9.0, 9.0, 9.0], "Ga in the pure crystal": [9.3, 9.3, 9.3]}}}, "agreement": "At 300 K, 1e20 of these defects per cm³ lower the mean conductivity by 55% in r²SCAN, 56% in HSE06 and 53% in PBEsol. So the methods agree closely on the added resistivity, whose largest value is 1.10 times the smallest. Beside that of the Ga that it replaces, the guest's mean stiffness is 1% lower in r²SCAN, 2% lower in HSE06 and 3% lower in PBEsol. In every method the changes of mass and of the bonds scatter about equally. The lowest resonance is at 1.3 THz in r²SCAN, 1.3 THz in HSE06 and 1.2 THz in PBEsol.", "structure": {"host": {"cell_in_Å": {"r²SCAN": {"a": 5.672}, "HSE06": {"a": 5.667}, "PBEsol": {"a": 5.683}}, "sites_in_r²SCAN": [["Ga", "4a", 0.0, 0.0, 0.0], ["As", "4c", 0.25, 0.25, 0.25]], "starting_structure": "a measured one from the Crystallography Open Database"}, "the_guest's_place_in_r²SCAN_as_fractions_of_the_cell": [0.0, 0.0, 0.0], "nearby_atoms_in_r²SCAN_in_Å_from_the_guest_with_x_along_a_and_y_in_the_plane_of_a_and_b": [["Bi", 0.0, 0.0, 0.0], ["As", 1.61, 1.61, 1.61], ["As", -1.61, -1.61, 1.61], ["As", -1.61, 1.61, -1.61], ["As", 1.61, -1.61, -1.61], ["Ga", 2.9, 2.9, 0.0], ["Ga", -2.9, -2.9, 0.0], ["Ga", -2.9, 0.0, -2.9], ["Ga", 0.0, 2.9, -2.9], ["Ga", 2.9, 0.0, 2.9], ["Ga", 0.0, -2.9, 2.9], ["Ga", 2.9, -2.9, 0.0], ["Ga", 0.0, -2.9, -2.9], ["Ga", 2.9, 0.0, -2.9], ["Ga", -2.9, 2.9, 0.0], ["Ga", -2.9, 0.0, 2.9], ["Ga", 0.0, 2.9, 2.9]]}, "notes": {"on all the methods": ["These values are for this defect alone, spread at random, with no clusters or precipitates. The higher concentrations may be far more than the crystal can dissolve.", "Spin–orbit coupling is left out.", "In r²SCAN, the added resistivity at 1e20 per cm³ changes by 1.2% without the finest mesh of wavevectors, by relaxation times, and by 3.2% if the second neighbours' own force constants come from the strain alone.", "In the small supercell, one k-point leaves a force of up to 0.25 eV/Å in r²SCAN on the structure that was relaxed with several. So the defect feels its periodic images strongly there, and the other methods' differences from r²SCAN are less sure.", "The pure crystal's own force constants and scattering rates were calculated once beforehand, in 113 core-hours, which the runs below leave out."], "on r²SCAN": ["Left free, it lost some of the symmetry of r²SCAN's structure in the small supercell, but gained only 3 meV by that. The single k-point lacks that symmetry too and is the likely cause, so it was relaxed again with the symmetry held, and that is the structure used."], "on HSE06": ["Left free, it lost some of the symmetry of r²SCAN's structure in the small supercell, but gained only 1 meV by that. The single k-point lacks that symmetry too and is the likely cause, so it was relaxed again with the symmetry held, and that is the structure used."], "on PBEsol": ["Left free, it lost some of the symmetry of r²SCAN's structure in the small supercell, but gained only 2 meV by that. The single k-point lacks that symmetry too and is the likely cause, so it was relaxed again with the symmetry held, and that is the structure used."]}, "run_times": ["r²SCAN relaxation in VASP, 3 runs (64 to 216 atoms): 733 to 885 s each on 32 vCPUs (AMD EPYC, Intel Xeon).", "r²SCAN relaxation in VASP (64 atoms): 80 s on 16 vCPUs (AMD EPYC).", "r²SCAN force constants in VASP (64 atoms): 805 s on 16 vCPUs (Intel Xeon).", "the change in the force constants, and the supercell's stability, 4 runs: 1 to 3 s each on 4 vCPUs (AMD EPYC, Intel Xeon).", "r²SCAN force constants in VASP, 2 runs (216 atoms): 891 to 978 s each on 32 vCPUs (AMD EPYC).", "the change in the force constants, matched between the supercells, 3 runs: 1 s each on 4 vCPUs (Intel Xeon).", "the T-matrix, and the Boltzmann equation in phono3py, 3 runs: 359 to 476 s each on 16 vCPUs (AMD EPYC).", "the scattering's phase shifts, for any resonances, 3 runs: 77 to 96 s each on 16 vCPUs (AMD EPYC, Intel Xeon).", "HSE06 relaxation in VASP, 2 runs (64 atoms): 295 to 653 s each on 16 vCPUs (Intel Xeon).", "HSE06 force constants in VASP (64 atoms): 1,519 s on 16 vCPUs (AMD EPYC).", "PBEsol relaxation in VASP, 2 runs (64 atoms): 64 to 216 s each on 16 vCPUs (AMD EPYC, Intel Xeon).", "PBEsol force constants in VASP (64 atoms): 177 s on 16 vCPUs (AMD EPYC)."]}